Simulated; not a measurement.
{"formula": "Mg2PaNpO8", "space_group": "Cmmm", "property": "Mössbauer parameters", "of": {"nucleus": "237Np"}, "method": {"name": "r²SCAN", "program": "dft", "known_error": "In our tests its isomer shifts missed 6 measured ones by 6 mm/s on average, of a range of 92."}, "notes": ["The parameters are for atoms at rest. They are calculated with harder PAW data than usual. Velocities are for the γ ray of 59.54 keV. The coupling is eQVzz, for the ground level's tabulated quadrupole moment Q of +3886 mb (Stone, IAEA, INDC(NDS)-0833, 2021).", "The isomer shift is against NpAl₂, from the density at the nucleus by a straight line that is fitted to the measured shifts of 6 sites. So few sites, of which only one is in a metal, make the known error itself unsure. The one of Np(VI) was missed by 16 mm/s when it was left out of the fit. We haven't compared this nucleus's calculated couplings with measured ones.", "Spin–orbit coupling is left out, which can move the gradients at and beside Pa and Np. In our tests it moved some heavy elements' by next to nothing, and Bi's in Bi₂Se₃ by over half.", "The remaining notes are on the crystal's structure and ground state.", "Few compounds of Pa have been made, so a missing competing phase is likelier than usual.", "Where empty 5f levels set the gap, that in r²SCAN can be far narrower than a hybrid functional's, and we haven't tested it against measurement.", "With spin–orbit coupling a gap in r²SCAN is usually too narrow, so it needn't be nearer the real one than the gap without."], "values": {"sites": {"Np": {"isomer_shift_mm_per_s": -80, "quadrupole_coupling_mm_per_s": null}}}, "structure": {"cell": {"a": 6.605, "b": 6.609, "c": 6.99}, "sites": [["Mg", "4k", 0, 0, 0.2409], ["Pa", "2b", 0.5, 0, 0], ["Np", "2c", 0.5, 0, 0.5], ["O", "4g", 0.1945, 0, 0], ["O", "4h", 0.211, 0, 0.5], ["O", "8n", 0, 0.3055, 0.2682]], "relaxed_in": "r²SCAN", "starting_structure": "a calculated one from the Alexandria database"}, "ground_state": {"method": "r²SCAN", "program": "dft", "energy_above_hull_meV_per_atom": 58, "magnetic_order": "none"}, "notes_on_the_results": {"notes": ["At Np the calculation gives a quadrupole coupling eQVzz of −176.04 mm/s, from Vzz = −90.0 along c and η = 0.19, with Vzz in 10²¹ V/m².", "No quadrupole coupling is given as a value, since the f shell may be partly filled, and this calculation can't be relied on for which of its orbitals are filled."]}, "run_times": {"this_property": ["r²SCAN single point with electric field gradients (12 atoms, 256 k-points, 800 eV cutoff): 2.2 min on 4 vCPUs (Intel Xeon)."]}}